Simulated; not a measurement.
{"formula": "La3PtAg2In3", "space_group": "P-62m", "property": "relaxed structure and formation energy", "method": {"name": "r²SCAN", "program": "dft", "known_error": "On alloys and other crystals with few anions or none in our tests, it missed measured formation enthalpies by 0.05 eV per atom and volumes by 1.5% on average. Its competing phases and elements may have used any of our builds. Put on one zero, their energies agreed within 0.13 meV per atom in nine of ten, but about one magnetic run in fifty ended in another state."}, "notes": ["A learned potential took the relaxation's first steps, and DFT finished it. No distortion of lower symmetry was looked for, except any that an order of spins or orbitals brings, so the crystal may be unstable against one.", "The values with spin–orbit coupling rest on a further run, with no atom moved. All the others leave it out.", "The hull is built from a list of measured and predicted phases of these elements, in the same method. Most of those were relaxed by a learned potential and then loosely by DFT, which in a few left the potential's cell as it was.", "In our tests the cohesive energies of 22 transition metals missed by 0.4 eV per atom on average, and a compound carries its elements' errors in proportion.", "The states at the Fermi level are averaged over about 0.1 eV.", "The formation energy is relative to double hcp La, fcc Pt, fcc Ag and tetragonal In.", "Our list of phases has no other structure of this formula, so none was compared."], "values": {"formation_energy_eV_per_atom": -0.687, "energy_above_hull_meV_per_atom": 51, "cohesive_energy_eV_per_atom": 4.07, "band_gap_eV": 0.0, "states_at_fermi_level_per_eV_per_atom": 0.67, "unenhanced_sommerfeld_coefficient_mJ_per_K2_per_mol_of_atoms": 1.57, "density_g_per_cm3": 8.54, "volume_Å3_per_atom": 25.31, "magnetic_order": "none", "formation_energy_with_spin_orbit_eV_per_atom": -0.686, "band_gap_with_spin_orbit_eV": 0.0, "states_at_fermi_level_with_spin_orbit_per_eV_per_atom": 0.68, "dimensions_of_bonding": 3, "is_polar": false, "nearest_neighbours_Å": {"Pt–In": 2.88, "Ag–In": 3.0, "La–Pt": 3.11}, "neighbours": {"La": "1 Pt at 3.11 Å, 4 Ag at 3.22 Å and 6 In (4 at 3.49 and 2 at 3.53 Å)", "Pt": "6 In at 2.88 Å and 3 La at 3.11 Å", "Ag": "3 In at 3.00 Å and 6 La at 3.22 Å", "In": "2 Pt at 2.88 Å, 2 Ag at 3.00 Å, 2 In at 3.20 Å and 6 La (4 at 3.49 and 2 at 3.53 Å)"}, "lowest_mixture_of_other_formulas": [{"formula": "LaAgIn", "space_group": "Imm2", "share_of_atoms": 0.5, "formation_energy_eV_per_atom": -0.546, "structure_is_from": "Alexandria"}, {"formula": "La3Pt2AgIn3", "space_group": "P-62m", "share_of_atoms": 0.5, "formation_energy_eV_per_atom": -0.93, "structure_is_from": "OQMD"}], "energy_above_that_mixture_meV_per_atom": 51}, "structure": {"cell": {"a": 7.727, "c": 4.406}, "sites": [["La", "3f", 0.403, 0, 0], ["Pt", "1a", 0, 0, 0], ["Ag", "2d", "1/3", "2/3", 0.5], ["In", "3g", 0.7605, 0, 0.5]], "relaxed_in": "r²SCAN", "before_relaxation": {"source": "a calculated one from the Open Quantum Materials Database", "space_group": "P-62m", "cell": {"a": 7.809, "c": 4.357}, "sites": [["La", "3f", 0.4036, 0, 0], ["Pt", "1a", 0, 0, 0], ["Ag", "2d", "1/3", "2/3", 0.5], ["In", "3g", 0.7569, 0, 0.5]]}}, "notes_on_the_results": {"notes": ["No lower state came from starting with parallel or opposed spins. The first, coarse run had moments, which died in the relaxation."]}, "run_times": {"relaxation_and_ground_state": ["The learned potential PET-MAD, first guess at the structure, which DFT may not use (9 atoms): 13 s on 4 vCPUs (AMD EPYC).", "r²SCAN single point, 10 runs: from 13 s (9 atoms, 288 k-points, light settings) to 86 s (9 atoms, 200 k-points, spin-polarised, light settings) on 4 vCPUs (Intel Xeon), summing to 6.0 min.", "r²SCAN single point, 3 runs (18 atoms, spin-polarised, light settings): from 27 s (100 k-points) to 77 s (144 k-points) on 16 vCPUs, summing to 2.2 min.", "r²SCAN relaxation, 3 runs (9 atoms): from 9 s (539 k-points, 5 steps) to 41 s (225 k-points, spin-polarised, 6 steps) on 16 vCPUs, summing to 89 s.", "r²SCAN single point with band energies (9 atoms, 225 k-points, bands at 116 k-points): 22 s on 16 vCPUs (Intel Xeon).", "r²SCAN single point with density of states (9 atoms, 112 k-points, 896-point k-mesh for the density of states): 35 s on 4 vCPUs (Intel Xeon).", "r²SCAN+SOC single point with density of states (9 atoms, 112 k-points, 896-point k-mesh for the density of states): 50 s on 16 vCPUs (Intel Xeon).", "Together these used 1.8 vCPU-hours."]}}